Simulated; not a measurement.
{"formula": "ScPdGa2", "space_group": "Pnma", "property": "orbital make-up of the electronic states", "method": {"name": "r²SCAN, with Löwdin's projections of the states", "program": "our DFT code", "known_error": "In our tests on 61 crystals, our DFT code and VASP agreed within 0.05 eV on a centre and 1 point on a share nine times in ten, but another choice of orbitals often changes a share by 10 to 60% of itself, and typically moves a centre by 0.1 eV, or by 0.3 for an early metal's d and 0.7 for a metal's p."}, "notes": ["Our DFT code projects the states on free atoms' orbitals, made orthogonal by Löwdin's method, and our own script averages over energy, so counts and shares are approximate.", "A shell's centre is the mean energy of the middle 80% of its filled states, over all its element's atoms, and its marks are the means around their 10% and 90% points. Its count includes its share of the bonds, so a formally empty shell has one too.", "Energies are from the Fermi level, and states are counted down to −12 eV, or −17 for Sc 3d, Ga 4s and Ga 4p. A shell may have gaps between its marks, so its centre is a mean and needn't be a level. Weight in a distant band can pull a mark far out, and the centre too.", "Densities of states are of both spins, and are converged to about 5%, except beside narrow peaks and in dips. Those at the Fermi level are averaged over about 0.1 eV, so beside a steep edge they take in its tail.", "The rest of the states lies in shells that aren't named, such as most elements' outer s, or in no orbital, as between the atoms. Most metals' empty p shells aren't projected on, so their neighbours' counts and shares take in part of that weight.", "The d shell of Sc is wide enough to take in part of the neighbours' states, so its weight in the filled states and at the Fermi level can be too high."], "structure": {"cell": {"a": 6.561, "b": 4.069, "c": 10.024}, "sites": [["Sc", "4c", 0.2477, 0.25, 0.172], ["Pd", "4c", 0.445, 0.25, 0.8988], ["Ga", "4c", 0.0598, 0.25, 0.8427], ["Ga", "4c", 0.2786, 0.25, 0.4643]], "relaxed_in": "r²SCAN", "starting_structure": "a calculated one from the Alexandria database"}, "values": {"filled_shells": {"Sc 3d": {"electrons_per_atom": 1.8, "centre_eV": -1.94, "lower_mark_eV": -5.9, "upper_mark_eV": -0.3}, "Pd 4d": {"electrons_per_atom": 9.3, "centre_eV": -3.46, "lower_mark_eV": -4.9, "upper_mark_eV": -1.9}, "Ga 4s": {"electrons_per_atom": 1.1, "centre_eV": -6.8, "lower_mark_eV": -9.7, "upper_mark_eV": -2.1}, "Ga 4p": {"electrons_per_atom": 2.3, "centre_eV": -3.22, "lower_mark_eV": -7.6, "upper_mark_eV": -0.6}}, "states_at_the_fermi_level_per_eV_per_atom": 0.36, "mean_states_per_eV_per_atom_in_ranges_from_the_fermi_level": {"−1.5 to 0 eV": 0.52, "−0.3 to 0 eV": 0.43, "0 to 0.3 eV": 0.33, "0 to 1.5 eV": 0.4}, "shares_at_the_fermi_level_percent": {"Sc 3d": 41, "Ga 4p": 38, "Pd 4d": 12, "Ga 4s": 3, "the rest": 6}, "states_at_the_fermi_level_per_eV_per_atom_of_its_element": {"Sc 3d": 0.59, "Pd 4d": 0.17, "Ga 4s": 0.021, "Ga 4p": 0.27}}, "ground_state": {"method": "r²SCAN", "program": "our DFT code", "energy_above_hull_meV_per_atom": 9, "magnetic_order": "none"}, "notes_on_the_results": {"notes": ["Within 1.5 eV of the Fermi level the density of states, per eV and atom and averaged over about 0.1 eV, is highest (0.96) at +1.40 eV. Within 1.5 eV of the Fermi level it is lowest (0.16) at +0.75 eV.", "The remaining notes are on the crystal's structure and ground state.", "The crystal lies 9 meV per atom above another structure of this formula, one built by analogy with a form of LuPdGa₂, in space group Cmcm."]}, "run_times": {"this_property": ["Our DFT code, r²SCAN single point with density of states (16 atoms, 216 k-points, 1,120-point k-mesh for the density of states): 89 s on 16 vCPUs (Intel Xeon)."]}}